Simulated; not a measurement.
{"title": "Al in place of Ge, by its depth in Cl-covered Ge(001)-2×1", "sort": "surface segregation", "process": "epitaxy on Ge from the vapour, or its doping, pretreatment or contamination", "equation": "Al (deep) + Ge (shallow) → Al (shallow) + Ge (deep)", "surface": "Cl-covered Ge(001)-2×1: rows of dimers, four to a cell. Each dangling bond bears Cl.", "series": [{"series": "surface segregation, as the dopant changes (crystal: Ge; face: (001)-2×1; cover: Cl; in a cell of four dimers)", "what_changes": "the dopant", "here": "Al"}, {"series": "surface segregation, as the crystal changes (dopant: Al; face: (001)-2×1; cover: Cl)", "what_changes": "the crystal", "here": "Ge, in a cell of four dimers"}, {"series": "surface segregation, as the cover changes (dopant: Al; crystal: Ge; face: (001)-2×1; in a cell of four dimers)", "what_changes": "the cover", "here": "Cl"}, {"series": "surface segregation, as the face changes (dopant: Al; crystal: Ge; cover: Cl)", "what_changes": "the face", "here": "(001)-2×1, in a cell of four dimers"}], "method": {"slab": "The slab has 14 atomic layers, and was built at the bulk's r²SCAN+rVV10 lattice constants. Its lowest two layers are held, as is the underside's ending of H. The top's reconstruction and cover were chosen, and weren't tested against others. The dopant was relaxed from the lattice's sites. No other form, such as an interstitial, was searched for. For this record DFT relaxed all but the 32 held atoms of the slab's 136 (AlGe₁₁₁H₁₆Cl₈), in a periodic cell of 11.31 by 11.31 Å at 90° (1.28 nm²) that is 35 Å high.", "dft": "Plane-wave PAW DFT in our DFT code, with a cutoff of 510 eV (around which the plane waves fade out), a 2×2 mesh of k-points shifted from Γ by 0.5 and 0.5 of a step, Gaussian smearing of 0.02 eV and a dipole correction. Each gas is one molecule in a box, at the same cutoff. Structures were converged on r²SCAN+rVV10's own forces, to 0.03 eV/Å unless a doubt says otherwise, by our optimiser, in which a learned potential only chooses the next point. Each energy is then a single point with a search for lower electronic states, magnetic ones included. The values in HSE06-D3(BJ), rev-vdW-DF2 and RPBE are such single points on r²SCAN+rVV10's structures, and not those methods' own minima or saddles. RPBE has no dispersion term, so can put a state that dispersion binds, as it does a large adsorbed molecule, far too high.", "search": "Each slab was relaxed by DFT from the built lattice, with no search for rebuilt forms, so a lower form may exist."}, "known_errors": ["This sort of step missed our check against measurements. Against 6 measured segregation enthalpies on Si(001) and Ge(001), r²SCAN+rVV10 was off by 0.29 eV on average (53% of their mean size), and too low in 4. On the same structures the error was 0.30 eV (53%) in HSE06-D3(BJ), 0.26 eV (47%) in rev-vdW-DF2, 0.28 eV (51%) in RPBE. Of 9 differences over 0.3 eV between those cases, r²SCAN+rVV10 had the right sign in 8, and was off by 0.39 eV (72%) on average. The references are all one laboratory's, from growth that may not have reached equilibrium, and no compound was checked.", "On our structures, mostly of non-metals, VASP's single points repeated 133 of r²SCAN+rVV10's barriers to 0.008 eV on average (1% of their mean size), and 159 reaction energies to 0.012 eV (1%). A finer k-mesh moved such values by under 0.01 eV on average (under 1%), and by 0.17 eV at most.", "Segregation energies can depend more on the k-mesh than that average, where the dopant gives a carrier. A dopant can also give its carrier to the surface's own states, and its energy then needn't have levelled off by the deep reference's layer.", "Energies are electronic ones, extrapolated to no smearing, with no zero-point, thermal or entropy terms and no spin–orbit coupling. They hold for this slab and coverage, and the slab's size wasn't varied for this case."], "values": [{"quantity": "segregation energy to the top atomic layer", "definition": "The neutral slab's energy with the Al atom there, less that with it in the ninth atomic layer, so it's negative where the shallower site is favoured. There is one Al atom to 128 Å² of the face, so neither state is the dilute bulk's. In a covered site the Al atom starts bonded to that site's Cl.", "eV": {"r²SCAN+rVV10": -0.85, "HSE06-D3(BJ)": -0.82, "rev-vdW-DF2": -0.8, "RPBE": -0.78}, "agreement": "The slab's 3 methods with dispersion agree on the sign, and span 0.05 eV, or 6% of r²SCAN+rVV10's value. RPBE, without dispersion, has the same sign as r²SCAN+rVV10."}, {"quantity": "segregation energy to the second atomic layer", "definition": "As for the value before, at this site.", "eV": {"r²SCAN+rVV10": 0.1, "HSE06-D3(BJ)": 0.1, "rev-vdW-DF2": 0.1, "RPBE": 0.11}, "agreement": "The slab's 3 methods with dispersion agree on the sign, and span 0.00 eV. RPBE, without dispersion, has the same sign as r²SCAN+rVV10."}, {"quantity": "segregation energy to the third atomic layer (between the dimer rows)", "definition": "As for the value before, at this site.", "eV": {"r²SCAN+rVV10": -0.2, "HSE06-D3(BJ)": -0.2, "rev-vdW-DF2": -0.16, "RPBE": -0.16}, "agreement": "The slab's 3 methods with dispersion agree on the sign, and span 0.04 eV, or 20% of r²SCAN+rVV10's value. RPBE, without dispersion, has the same sign as r²SCAN+rVV10."}, {"quantity": "segregation energy to the third atomic layer (under a dimer row)", "definition": "As for the value before, at this site.", "eV": {"r²SCAN+rVV10": 0.23, "HSE06-D3(BJ)": 0.23, "rev-vdW-DF2": 0.22, "RPBE": 0.2}, "agreement": "The slab's 3 methods with dispersion agree on the sign, and span 0.01 eV, or 4% of r²SCAN+rVV10's value. RPBE, without dispersion, has the same sign as r²SCAN+rVV10."}, {"quantity": "segregation energy to the fourth atomic layer (between the dimer rows)", "definition": "As for the value before, at this site.", "eV": {"r²SCAN+rVV10": -0.08, "HSE06-D3(BJ)": -0.09, "rev-vdW-DF2": -0.07, "RPBE": -0.08}, "agreement": "The slab's 3 methods with dispersion agree on the sign, and span 0.02 eV. RPBE, without dispersion, has the same sign as r²SCAN+rVV10."}, {"quantity": "segregation energy to the fourth atomic layer (under a dimer row)", "definition": "As for the value before, at this site.", "eV": {"r²SCAN+rVV10": 0.12, "HSE06-D3(BJ)": 0.12, "rev-vdW-DF2": 0.11, "RPBE": 0.1}, "agreement": "The slab's 3 methods with dispersion agree on the sign, and span 0.01 eV, or 8% of r²SCAN+rVV10's value. RPBE, without dispersion, has the same sign as r²SCAN+rVV10."}, {"quantity": "segregation energy to the sixth atomic layer", "definition": "As for the value before, at this site.", "eV": {"r²SCAN+rVV10": 0.0, "HSE06-D3(BJ)": 0.0, "rev-vdW-DF2": 0.0, "RPBE": -0.01}, "agreement": "The slab's 3 methods with dispersion span 0.00 eV."}, {"quantity": "segregation energy to the top atomic layer, with that site's Cl gone to the gas as ½ Cl₂", "definition": "The energy of the slab with a bare Al atom in its top layer and of half a Cl₂ molecule, less that of the wholly covered slab with the Al atom in the ninth atomic layer.", "eV": {"r²SCAN+rVV10": 1.84, "HSE06-D3(BJ)": 1.6, "rev-vdW-DF2": 1.87, "RPBE": 1.69}, "agreement": "The slab's 3 methods with dispersion agree on the sign, and span 0.27 eV, or 15% of r²SCAN+rVV10's value. RPBE, without dispersion, has the same sign as r²SCAN+rVV10."}], "notes": ["In HSE06-D3(BJ) the total moment of 8 of the states doesn't fit the number of electrons, since levels are partly filled over the k-points. A state with a gap may lie lower in that method."], "states": {"about": "All of these are r²SCAN+rVV10's, unless a key names another method. An atom's number is its place in the cell, and a bonded neighbour is any atom within about 1.3 times the sum of the covalent radii, which at a saddle can be a mere contact. Bader's charges are left out where their basins were doubtful, and on a slab with covalent bonds between like atoms, where their signs can mislead. Löwdin's are on another scale, and are too positive by the electrons that their orbitals miss, as their mean shows. A slab's gap and edges are those of the whole thin slab at its k-points, surface states and underside included, so they aren't the material's own. Those points omit Γ, so they can overstate even the slab's gap, and serve only to compare states. Where a molecule has no bound empty level, its LUMO is a state of its box. The dipole is the whole cell's, and is positive where its positive end is on top.", "each": [{"state": "Al in the top atomic layer", "formula": "AlGe₁₁₁H₁₆Cl₈", "forms_relaxed_by_dft": 1, "bonded_neighbours_Å": {"Al6": "Cl135 2.09, Ge12 2.52, Ge13 2.52, Ge8 2.56"}, "loewdin_charges_e": {"Al6": 0.46, "mean of all atoms": 0.03}, "gap_eV": {"r²SCAN+rVV10": 0.0, "HSE06-D3(BJ)": 0.0}, "dipole_e_Å": -1.29, "positions_Å": "Al6 6.14 6.14 25.55; Ge8 7.95 7.95 25.35; Ge12 7.08 4.36 24.04; Ge13 4.36 7.08 24.04; Cl135 5.60 5.59 27.50"}, {"state": "Al in the second atomic layer", "formula": "AlGe₁₁₁H₁₆Cl₈", "forms_relaxed_by_dft": 1, "bonded_neighbours_Å": {"Al12": "Ge20 2.46, Ge4 2.48, Ge6 2.48, Ge22 2.49"}, "loewdin_charges_e": {"Al12": 0.14, "mean of all atoms": 0.03}, "gap_eV": {"r²SCAN+rVV10": 0.0, "HSE06-D3(BJ)": 0.0}, "dipole_e_Å": -1.23, "positions_Å": "Ge4 9.03 3.36 25.35; Ge6 6.19 6.20 25.35; Al12 7.10 4.27 24.09; Ge20 5.66 2.83 22.71; Ge22 8.44 5.61 22.49"}, {"state": "Al in the third atomic layer (between the dimer rows)", "formula": "AlGe₁₁₁H₁₆Cl₈", "forms_relaxed_by_dft": 1, "bonded_neighbours_Å": {"Al20": "Ge9 2.45, Ge12 2.45, Ge26 2.49, Ge27 2.49"}, "loewdin_charges_e": {"Al20": 0.17, "mean of all atoms": 0.03}, "gap_eV": {"r²SCAN+rVV10": 0.0, "HSE06-D3(BJ)": 0.0}, "dipole_e_Å": -1.21, "positions_Å": "Ge9 4.18 1.35 24.02; Ge12 7.14 4.31 24.02; Al20 5.66 2.83 22.74; Ge26 7.05 1.43 21.22; Ge27 4.26 4.22 21.22"}, {"state": "Al in the third atomic layer (under a dimer row)", "formula": "AlGe₁₁₁H₁₆Cl₈", "forms_relaxed_by_dft": 1, "bonded_neighbours_Å": {"Al22": "Ge30 2.45, Ge28 2.45, Ge14 2.46, Ge12 2.46"}, "loewdin_charges_e": {"Al22": 0.12, "mean of all atoms": 0.03}, "gap_eV": {"r²SCAN+rVV10": 0.0, "HSE06-D3(BJ)": 0.0}, "dipole_e_Å": -1.24, "positions_Å": "Ge12 7.13 4.30 24.01; Ge14 9.84 7.02 24.00; Al22 8.48 5.66 22.47; Ge28 9.90 4.25 21.05; Ge30 7.07 7.07 21.05"}, {"state": "Al in the fourth atomic layer (between the dimer rows)", "formula": "AlGe₁₁₁H₁₆Cl₈", "forms_relaxed_by_dft": 1, "bonded_neighbours_Å": {"Al27": "Ge38 2.46, Ge35 2.46, Ge21 2.48, Ge20 2.48"}, "loewdin_charges_e": {"Al27": 0.15, "mean of all atoms": 0.03}, "gap_eV": {"r²SCAN+rVV10": 0.0, "HSE06-D3(BJ)": 0.0}, "dipole_e_Å": -1.14, "positions_Å": "Ge20 5.65 2.83 22.71; Ge21 2.83 5.65 22.70; Al27 4.24 4.24 21.23; Ge35 2.86 2.86 19.74; Ge38 5.62 5.62 19.74"}, {"state": "Al in the fourth atomic layer (under a dimer row)", "formula": "AlGe₁₁₁H₁₆Cl₈", "forms_relaxed_by_dft": 1, "bonded_neighbours_Å": {"Al30": "Ge38 2.43, Ge40 2.43, Ge22 2.45, Ge24 2.45"}, "loewdin_charges_e": {"Al30": 0.14, "mean of all atoms": 0.03}, "gap_eV": {"r²SCAN+rVV10": 0.0, "HSE06-D3(BJ)": 0.0}, "dipole_e_Å": -1.17, "positions_Å": "Ge22 8.49 5.65 22.46; Ge24 5.65 8.49 22.46; Al30 7.07 7.07 21.06; Ge38 5.63 5.63 19.75; Ge40 8.51 8.51 19.75"}, {"state": "Al in the sixth atomic layer", "formula": "AlGe₁₁₁H₁₆Cl₈", "forms_relaxed_by_dft": 1, "bonded_neighbours_Å": {"Al44": "Ge52 2.43, Ge54 2.45, Ge36 2.46, Ge38 2.46"}, "loewdin_charges_e": {"Al44": 0.14, "mean of all atoms": 0.03}, "gap_eV": {"r²SCAN+rVV10": 0.0, "HSE06-D3(BJ)": 0.0}, "dipole_e_Å": -1.07, "positions_Å": "Ge36 8.45 2.79 19.74; Ge38 5.62 5.62 19.75; Al44 7.05 4.22 18.31; Ge52 5.66 2.83 16.87; Ge54 8.49 5.66 16.94"}, {"state": "Al in the ninth atomic layer", "formula": "AlGe₁₁₁H₁₆Cl₈", "forms_relaxed_by_dft": 1, "bonded_neighbours_Å": {"Al70": "Ge59 2.44, Ge62 2.44, Ge77 2.46, Ge76 2.46"}, "loewdin_charges_e": {"Al70": 0.14, "mean of all atoms": 0.03}, "gap_eV": {"r²SCAN+rVV10": 0.0, "HSE06-D3(BJ)": 0.0}, "dipole_e_Å": -0.98, "positions_Å": "Ge59 4.24 4.24 15.45; Ge62 7.07 7.07 15.50; Al70 5.66 5.67 14.08; Ge76 7.07 4.25 12.64; Ge77 4.25 7.07 12.64"}, {"state": "Al in the top atomic layer, without that site's Cl", "formula": "AlGe₁₁₁H₁₆Cl₇", "forms_relaxed_by_dft": 1, "bonded_neighbours_Å": {"Al6": "Ge12 2.42, Ge13 2.42, Ge8 2.51"}, "loewdin_charges_e": {"Al6": 0.41, "mean of all atoms": 0.03}, "gap_eV": {"r²SCAN+rVV10": 0.93, "HSE06-D3(BJ)": 1.3}, "band_edges_from_the_vacuum_eV": {"r²SCAN+rVV10": {"highest_filled": -5.97, "lowest_empty": -5.03}, "HSE06-D3(BJ)": {"highest_filled": -6.18, "lowest_empty": -4.88}}, "dipole_e_Å": -0.9, "positions_Å": "Al6 6.25 6.25 25.05; Ge8 8.02 8.02 25.29; Ge12 7.12 4.25 24.01; Ge13 4.25 7.12 24.01"}, {"state": "Cl₂ in the gas", "formula": "Cl₂", "bonded_neighbours_Å": {"Cl1": "Cl2 1.99"}, "loewdin_charges_e": {"Cl1": 0.05, "mean of all atoms": 0.05}, "homo_lumo_gap_eV": {"r²SCAN+rVV10": 3.47, "HSE06-D3(BJ)": 4.75}}]}, "run_times": ["r²SCAN+rVV10 relaxation in our DFT code, with the learned potential PET-MAD choosing the steps, 8 runs (136 atoms): 215 to 418 s each on 32 vCPUs (AMD EPYC, Intel Xeon).", "r²SCAN+rVV10 single point in our DFT code, with a search for lower electronic states, 8 runs (136 atoms): 230 to 522 s each on 32 vCPUs (AMD EPYC, AMD EPYC 9755, Intel Xeon).", "r²SCAN+rVV10 relaxation in our DFT code, with the learned potential PET-MAD choosing the steps (135 atoms): 174 s on 16 vCPUs (AMD EPYC).", "r²SCAN+rVV10 single point in our DFT code, with a search for lower electronic states (135 atoms): 1,122 s on 16 vCPUs (Intel Xeon).", "r²SCAN+rVV10 relaxation of a molecule in our DFT code, with the learned potential PET-MAD choosing the steps (2 atoms): 25 s on 8 vCPUs (AMD EPYC).", "r²SCAN+rVV10 single point of a molecule in our DFT code, with a search for lower electronic states (2 atoms): 19 s on 8 vCPUs (AMD EPYC).", "rev-vdW-DF2 single point in our DFT code, with a search for lower electronic states, 8 runs (136 atoms): 139 to 326 s each on 32 vCPUs (AMD EPYC, AMD EPYC 9755, Intel Xeon).", "RPBE single point in our DFT code, with a search for lower electronic states, 8 runs (136 atoms): 118 to 347 s each on 32 vCPUs (AMD EPYC, AMD EPYC 9755).", "HSE06-D3(BJ) single point in our DFT code, with a search for lower electronic states, 8 runs (135 to 136 atoms): 39 to 51 s each on one H100.", "HSE06-D3(BJ) single point in our DFT code, with a search for lower electronic states (136 atoms): 852 s on 60 vCPUs (Intel Xeon).", "rev-vdW-DF2 single point in our DFT code, with a search for lower electronic states (135 atoms): 265 s on 16 vCPUs (AMD EPYC).", "RPBE single point in our DFT code, with a search for lower electronic states (135 atoms): 284 s on 16 vCPUs (AMD EPYC).", "rev-vdW-DF2 single point of a molecule in our DFT code, with a search for lower electronic states (2 atoms): 15 s on 8 vCPUs (Intel Xeon).", "RPBE single point of a molecule in our DFT code, with a search for lower electronic states (2 atoms): 8 s on 8 vCPUs (Intel Xeon).", "HSE06-D3(BJ) single point of a molecule in our DFT code, with a search for lower electronic states (2 atoms): 13 s on 8 vCPUs (Intel Xeon).", "ωB97M-V single point of a molecule in our DFT code, with a search for lower electronic states (2 atoms): 32 s on 8 vCPUs (Intel Xeon)."]}